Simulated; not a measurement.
{"formula": "Au2AgIn", "space_group": "Pmmn", "property": "Mössbauer parameters", "of": {"nucleus": "197Au"}, "method": {"name": "r²SCAN", "program": "dft", "known_error": "Those of linear gold(I) were 11 to 38% too small, and those of square-planar gold(III) up to 1.9 mm/s off, most of all where the measured one is near zero."}, "notes": ["Spin–orbit coupling is left out, which can move the gradients at and beside Au and In. In our tests it moved some heavy elements' by next to nothing, and Bi's in Bi₂Se₃ by over half."], "values": {"sites": {"Au": {"isomer_shift_mm_per_s": null, "quadrupole_splitting_mm_per_s": 0.15, "Vzz_1e21_V_per_m2": 1.32, "asymmetry": 0.54, "Vzz_axis": "along c"}}}, "structure": {"origin_choice": 2, "cell": {"a": 4.771, "b": 6.235, "c": 4.944}, "sites": [["Au", "4e", 0.25, 0.0016, 0.1851], ["Ag", "2a", 0.25, 0.25, 0.6856], ["In", "2b", 0.25, 0.75, 0.6899]], "relaxed_in": "r²SCAN", "starting_structure": "a calculated one from the Alexandria database"}, "ground_state": {"method": "r²SCAN", "program": "dft", "energy_above_hull_meV_per_atom": 20, "magnetic_order": "none"}, "notes_on_the_results": {"notes": ["The parameters are for atoms at rest. Velocities are for the γ ray of 77.3 keV. The splitting has the sign of eQVzz, for the ground level's tabulated quadrupole moment Q of +547 mb (Stone, IAEA, INDC(NDS)-0833, 2021).", "At Au the isomer shift comes out as +1.23 mm/s.", "At Au, a coarser mesh of k-points changes the quadrupole splitting by 0.02 mm/s.", "By Löwdin's projections in the DFT code, Au's d orbitals hold 9.73 electrons, and dxy + dx²−y² − (dxz + dyz)/2 − dz² is +0.01, with z along the axis of Vzz. These counts move charge from anions to cations, so they compare only between sites with like neighbours, and to about 0.03 electron. A positive imbalance makes Vzz more positive, but uneven p orbitals, which aren't counted, often outweigh it.", "The isomer shift is against a source in Pt, from the density at the nucleus by a straight line that is fitted to the measured shifts of 12 sites. It misses those by nearly a fifth of their range, so the shift isn't given as a value."]}, "run_times": {"this_property": ["r²SCAN single point with electric field gradients (8 atoms, 2,592 k-points): 1.9 min on 4 vCPUs (Intel Xeon).", "r²SCAN single point with electric field gradients on a coarser k-mesh as a check (8 atoms, 1,260 k-points): 50 s on 4 vCPUs (Intel Xeon).", "r²SCAN single point (8 atoms, 588 k-points): 38 s on 4 vCPUs (AMD EPYC).", "Together these used 14 vCPU-minutes."]}}